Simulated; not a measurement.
{"subject": "A step of wet etching: the Si–Si bond of Si(OH)–Si under the dimer of a nine-atom cage cut from Si(100) and capped with H, attacked in water by HF, with 3 further water molecules", "context": "The cluster is a free molecule that stands for one site of silicon, with no lattice to hold it. The etchant is met in dilute HF. Clusters and etchants are crossed systematically, so this needn't be a workable etch, and one step's rate isn't a film's etch rate.", "cluster_smiles": "O[Si:1]12[SiH2][SiH]3[SiH2][SiH]1[SiH2][SiH]([SiH2]3)[SiH2:2]2", "etchant_smiles": "[FH:3]", "numbered_atoms": "1 is the centre, 2 leaves it, and 3 or an atom like it attacks. Protons on N, O, S and halogens are free to move, so the names are of the starting forms.", "total_charge": 0, "method": {"search": "A learned potential (OrbMol-v2), with a correction for the solvent that we fitted to DFT, searched at random for the complexes, intermediates and saddles, with protons passing directly or by way of the other molecules. It kept only paths on which the named etchant breaks the named bond, though a water may bind the centre too, and which leave the cluster's other bonds whole. So an attack by another of the molecules, on another bond or on a capping group may be faster. Most of that search ran on a quicker network that we taught to copy the potential, which then refined the lowest. All structures are closed shells, so no path by way of radicals, or of the solid's own electrons and holes, was searched.", "structures_and_vibrations": "B3LYP-D4 in PySCF, in a C-PCM continuum of water with SMD's radii (but at least 2 Å for metals), then converged the lowest candidates, followed each saddle downhill to both its ends by relaxations in short steps, and gave the vibrations, by differences of its forces. Its basis is def2-SVP on H to F, and def2-TZVP on heavier atoms without the main groups' f functions, with diffuse functions on N, chalcogens and halogens. Every structure, vibration and energy here is from DFT or beyond. ", "energies": "Final energies are single points by PySCF, in the def2-TZVPD basis with density fitting, in SMD's continuum of water at 25 °C, with SMD18's radii for Br and I and at least 2 Å for each metal. Elements past Kr have def2's scalar-relativistic core potentials, and there is no other relativity, no spin–orbit coupling and no counterpoise correction. The second continuum is C-PCM, with 1.2 times the van der Waals radii (1.32 Å for H, and at least 2.4 Å for metals) and no surface tensions. The values in a vacuum are on the same structures. There most ions with two or more negative charges don't bind their last electrons, which only the basis holds in. CCSD(T) is a composite estimate of its basis limit in a vacuum, with ωB97M-V's solvation energy added: Hartree–Fock in quadruple zeta, MP2's correlation extrapolated from triple and quadruple zeta (both by PySCF), and Psi4's DLPNO-CCSD(T) less its local MP2 in triple zeta, with its normal cut-offs, but for a tight one on pairs and looser ones on triples. The bases are jun-cc-pV(n+d)Z for H, B to F and Al to Cl, cc-pwCVnZ for the d block, and aug-cc-pwCVnZ less its highest diffuse shell for the heavier p block, with core potentials from Cu on. The d block's outer cores and the heavier p block's d shells are correlated, and other cores are frozen. On 14 small reactions of ours, the local approximation was 0.014 eV (0.6% of their mean size) from canonical CCSD(T) on average, and at most 0.04 eV (3%), and bound every complex a little too weakly.", "charges_and_bond_orders": "Charges, Wiberg's bond orders (both in intrinsic atomic orbitals) and frontier levels are ωB97M-V's in SMD. Atoms are numbered by their lines in that point's own structure, and angles are in degrees.", "free_energies": "A free energy adds to each method's energy the zero-point and thermal terms of a rigid rotor and harmonic oscillator, with Grimme's free-rotor entropy for soft modes, at 1 mol/L. Each state is the lowest arrangement that was found for it, with no symmetry number or entropy of conformers, so values are for one bond. Changes of conformer and of hydrogen bonds, the moves of protons away from an intermediate's centre or within the reactants' and products' complexes, and a metal's uptake of water are all taken to be fast.", "barriers_and_rates": "The barrier is the largest rise in free energy along the path, from the separate reactants, their complex, or any intermediate that is reached before that rise's top. B3LYP-D4, with estimated thermal terms, judges which minima off the path are so reached. But where such a minimum seemed deep enough to raise the barrier, and its way in lay within about 30 kJ/mol of that top, ωB97M-V at 25 °C settles it for all methods. Every method's barrier is along the path that is lowest by ωB97M-V, which needn't be its own lowest. Rates are Eyring's, with no tunnelling or recrossing. The continuum is that of pure water at 25 °C at every temperature, which is a rough stand-in for a hot or concentrated bath, and its own entropy is counted in the energy. Bringing molecules together costs a gas's entropy here, so a barrier from the separate reactants probably grows too fast with temperature, by roughly 15 kJ/mol in 100 K, and these rates give no reliable activation energy."}, "known_errors": "These calculations missed their check against measurements, in every method. On 31 measured rates of molecules in water, ωB97M-V's barriers are 13 kJ/mol (17%) off on average, which is over a hundredfold in rate. It orders 49 of 53 clearly different pairs of molecules' rates rightly, but its differences are about as far off as the measured ones are large. Against 19 etch rates of Si, Ge and their compounds, each taken as one site's barrier, it's 27 kJ/mol (30%) off, and orders only 16 of 21 clear pairs rightly, so it doesn't predict selectivities. Its 22 activation energies are 30 kJ/mol (51%) too low on average. No molecule tested an oxidation, fluoride's attack on Si, or any bond of Si or Ge but Si–O, and nothing tested HfO₂, ZrO₂, a low-k film or any III–V compound but AlN. For Si–Si and Si–H bonds, ωB97M-V's barriers are 4 kJ/mol (5%) off on average against five etch rates of silicon, in baths with no oxidant. In our own tests, three new searches in place of the one, with an earlier and less thorough way of following them up, moved 102 barriers by 4 kJ/mol (6%) on average, 13 of them by over 10, and by at most 26. Converging and vibrating the structures again in a triple-zeta basis on every atom moved 21 smaller cases' barriers by 1.2 kJ/mol (1.4%) on average, and by at most 4. The forces leave out the grid's response. Adding it, on a finer grid, moved 34 structures' free energies by 0.3 kJ/mol on average (0.4% of a typical barrier), and by at most 3.", "separate_reactants": {"about": "The zero of every level is the cluster alone at 1 mol/L, and the etchant together with its waters at 1 mol/L, each in the continuum.", "cluster": {"centre": "Si2", "centre's_charge": 0.56, "centre's_neighbours": [{"atoms": "Si2–Si10", "group": "SiH₂(Si), which leaves", "length_ang": 2.359, "bond_order": 0.94, "charge": 0.19}, {"atoms": "Si2–O1", "group": "OH", "length_ang": 1.675, "bond_order": 0.75, "charge": -0.89, "hydrogen_bonds_accepted": 0, "angle_from_the_leaving_atom": 116}, {"atoms": "Si2–Si3", "group": "SiH₂(Si)", "length_ang": 2.351, "bond_order": 0.97, "charge": 0.21, "angle_from_the_leaving_atom": 105}, {"atoms": "Si2–Si8", "group": "SiH(Si)(Si)", "length_ang": 2.385, "bond_order": 0.92, "charge": -0.01, "angle_from_the_leaving_atom": 104}], "highest_filled_eV": -8.771, "lowest_empty_eV": 0.024}, "etchant_with_its_waters": {"molecules": "HF + 3 H₂O", "highest_filled_eV": -11.694}}, "mechanism": "associative: the centre takes a new group, and the bond breaks afterwards", "lowest_path_found": [{"point": "the reactants' complex", "molecules": "Si₉H₁₄O + HF + 3 H₂O", "free_energy_at_25_C_kJ_per_mol": {"ωB97M-V": 18.8, "PBE0-D3(BJ)": 13.0, "r²SCAN-D4": 14.5, "LC-ωPBE-D3(BJ)": 17.0, "ωB97M-V in C-PCM": 20.1}, "energy_without_thermal_terms_by_ωB97M-V_kJ_per_mol": -33.0, "centre": "Si2", "centre's_charge": 0.55, "centre's_neighbours": [{"atoms": "Si2–Si10", "group": "SiH₂(Si), which leaves", "length_ang": 2.358, "bond_order": 0.95, "charge": 0.2}, {"atoms": "Si2–O1", "group": "OH", "length_ang": 1.672, "bond_order": 0.76, "charge": -0.88, "hydrogen_bonds_accepted": 1, "angle_from_the_leaving_atom": 115}, {"atoms": "Si2–Si3", "group": "SiH₂(Si)", "length_ang": 2.351, "bond_order": 0.97, "charge": 0.22, "angle_from_the_leaving_atom": 106}, {"atoms": "Si2–Si6", "group": "SiH(Si)(Si)", "length_ang": 2.387, "bond_order": 0.92, "charge": -0.01, "angle_from_the_leaving_atom": 104}]}, {"point": "saddle 1", "what": "Between the two ends of its descents, Si2–F11 forms, H30 moves from F11 to O12 and H35 moves from O12 to O14.", "unstable_mode_per_cm": "501i", "that_mode_mostly_changes": ["O14–H35", "O12–H35"], "free_energy_at_25_C_kJ_per_mol": {"ωB97M-V": 53.2, "PBE0-D3(BJ)": 53.6, "r²SCAN-D4": 46.0, "LC-ωPBE-D3(BJ)": 56.4, "ωB97M-V in C-PCM": 64.4}, "energy_without_thermal_terms_by_ωB97M-V_kJ_per_mol": -2.1, "note": "By ωB97M-V, with the thermal terms, it lies under a neighbouring minimum, and so is no barrier from that side.", "centre": "Si2", "centre's_charge": 0.72, "centre's_neighbours": [{"atoms": "Si2–Si10", "group": "SiH₂(Si), which leaves", "length_ang": 2.433, "bond_order": 0.83, "charge": 0.09}, {"atoms": "Si2–O1", "group": "OH", "length_ang": 1.708, "bond_order": 0.69, "charge": -0.85, "hydrogen_bonds_accepted": 1, "angle_from_the_leaving_atom": 92}, {"atoms": "Si2–Si3", "group": "SiH₂(Si)", "length_ang": 2.358, "bond_order": 0.93, "charge": 0.19, "angle_from_the_leaving_atom": 95}, {"atoms": "Si2–Si6", "group": "SiH(Si)(Si)", "length_ang": 2.383, "bond_order": 0.9, "charge": -0.01, "angle_from_the_leaving_atom": 98}, {"atoms": "Si2–F11", "group": "F", "length_ang": 1.996, "bond_order": 0.26, "charge": -0.65, "hydrogen_bonds_accepted": 1, "angle_from_the_leaving_atom": 177}], "other_changing_bonds": [{"atoms": "F11–H30", "length_ang": 1.493, "bond_order": 0.17}, {"atoms": "O12–H35", "length_ang": 1.198, "bond_order": 0.43}, {"atoms": "O14–H35", "length_ang": 1.22, "bond_order": 0.41}]}, {"point": "intermediate 1", "what": "an adduct", "molecules": "Si₉H₁₄OF⁻ + H₃O⁺ + 2 H₂O", "free_energy_at_25_C_kJ_per_mol": {"ωB97M-V": 54.2, "PBE0-D3(BJ)": 55.5, "r²SCAN-D4": 49.0, "LC-ωPBE-D3(BJ)": 60.9, "ωB97M-V in C-PCM": 66.1}, "energy_without_thermal_terms_by_ωB97M-V_kJ_per_mol": -9.8, "centre": "Si2", "centre's_charge": 0.79, "centre's_neighbours": [{"atoms": "Si2–Si10", "group": "SiH₂(Si), which leaves", "length_ang": 2.493, "bond_order": 0.78, "charge": 0.02}, {"atoms": "Si2–O1", "group": "OH", "length_ang": 1.736, "bond_order": 0.64, "charge": -0.83, "hydrogen_bonds_accepted": 1, "angle_from_the_leaving_atom": 93}, {"atoms": "Si2–Si3", "group": "SiH₂(Si)", "length_ang": 2.366, "bond_order": 0.92, "charge": 0.18, "angle_from_the_leaving_atom": 92}, {"atoms": "Si2–Si6", "group": "SiH(Si)(Si)", "length_ang": 2.386, "bond_order": 0.9, "charge": -0.03, "angle_from_the_leaving_atom": 96}, {"atoms": "Si2–F11", "group": "F", "length_ang": 1.829, "bond_order": 0.34, "charge": -0.64, "hydrogen_bonds_accepted": 1, "angle_from_the_leaving_atom": 177}]}, {"point": "saddle 2", "what": "Between the two ends of its descents, Si2–Si10 breaks.", "unstable_mode_per_cm": "78i", "that_mode_mostly_changes": ["Si2–Si10"], "free_energy_at_25_C_kJ_per_mol": {"ωB97M-V": 72.8, "PBE0-D3(BJ)": 78.4, "r²SCAN-D4": 74.2, "LC-ωPBE-D3(BJ)": 93.8, "ωB97M-V in C-PCM": 85.7}, "energy_without_thermal_terms_by_ωB97M-V_kJ_per_mol": 19.3, "centre": "Si2", "centre's_charge": 1.07, "centre's_neighbours": [{"atoms": "Si2–Si10", "group": "SiH₂(Si), which leaves", "length_ang": 3.477, "bond_order": 0.14, "charge": -0.31}, {"atoms": "Si2–O1", "group": "OH", "length_ang": 1.68, "bond_order": 0.7, "charge": -0.85, "hydrogen_bonds_accepted": 1, "angle_from_the_leaving_atom": 70}, {"atoms": "Si2–Si3", "group": "SiH₂(Si)", "length_ang": 2.359, "bond_order": 0.93, "charge": 0.19, "angle_from_the_leaving_atom": 78}, {"atoms": "Si2–Si6", "group": "SiH(Si)(Si)", "length_ang": 2.362, "bond_order": 0.92, "charge": -0.05, "angle_from_the_leaving_atom": 90}, {"atoms": "Si2–F11", "group": "F", "length_ang": 1.667, "bond_order": 0.56, "charge": -0.59, "hydrogen_bonds_accepted": 1, "angle_from_the_leaving_atom": 167}], "other_imaginary_modes_counted_as_real_per_cm": ["29i"]}, {"point": "intermediate 2", "what": "an intermediate with the bond broken and a new group on the centre", "molecules": "Si₉H₁₄OF⁻ + H₃O⁺ + 2 H₂O", "free_energy_at_25_C_kJ_per_mol": {"ωB97M-V": 65.3, "PBE0-D3(BJ)": 68.1, "r²SCAN-D4": 62.7, "LC-ωPBE-D3(BJ)": 83.6, "ωB97M-V in C-PCM": 78.0}, "energy_without_thermal_terms_by_ωB97M-V_kJ_per_mol": 14.0, "centre": "Si2", "centre's_charge": 1.15, "centre's_neighbours": [{"atoms": "Si2–Si10", "group": "SiH₂(Si), which leaves", "length_ang": 3.962, "bond_order": 0, "charge": -0.29}, {"atoms": "Si2–O1", "group": "OH", "length_ang": 1.661, "bond_order": 0.73, "charge": -0.87, "hydrogen_bonds_accepted": 1, "angle_from_the_leaving_atom": 51}, {"atoms": "Si2–Si3", "group": "SiH₂(Si)", "length_ang": 2.373, "bond_order": 0.92, "charge": 0.16, "angle_from_the_leaving_atom": 79}, {"atoms": "Si2–Si6", "group": "SiH(Si)(Si)", "length_ang": 2.361, "bond_order": 0.92, "charge": -0.06, "angle_from_the_leaving_atom": 93}, {"atoms": "Si2–F11", "group": "F", "length_ang": 1.637, "bond_order": 0.62, "charge": -0.58, "hydrogen_bonds_accepted": 0, "angle_from_the_leaving_atom": 152}], "imaginary_modes_counted_as_real_per_cm": ["31i"]}, {"point": "saddle 3", "what": "Between the two ends of its descents, H15 moves from O1 to Si10 and H33 moves from O13 to O1.", "unstable_mode_per_cm": "903i", "that_mode_mostly_changes": ["O1–H15", "Si10–H15"], "free_energy_at_25_C_kJ_per_mol": {"ωB97M-V": 67.9, "PBE0-D3(BJ)": 66.2, "r²SCAN-D4": 55.2, "LC-ωPBE-D3(BJ)": 80.2, "ωB97M-V in C-PCM": 79.4}, "energy_without_thermal_terms_by_ωB97M-V_kJ_per_mol": 24.8, "centre": "Si2", "centre's_charge": 1.16, "centre's_neighbours": [{"atoms": "Si2–Si10", "group": "SiH₂(Si), which leaves", "length_ang": 3.913, "bond_order": 0, "charge": -0.14}, {"atoms": "Si2–O1", "group": "OH", "length_ang": 1.64, "bond_order": 0.79, "charge": -0.92, "hydrogen_bonds_accepted": 1, "angle_from_the_leaving_atom": 48}, {"atoms": "Si2–Si3", "group": "SiH₂(Si)", "length_ang": 2.377, "bond_order": 0.92, "charge": 0.14, "angle_from_the_leaving_atom": 79}, {"atoms": "Si2–Si6", "group": "SiH(Si)(Si)", "length_ang": 2.365, "bond_order": 0.9, "charge": -0.06, "angle_from_the_leaving_atom": 95}, {"atoms": "Si2–F11", "group": "F", "length_ang": 1.641, "bond_order": 0.61, "charge": -0.59, "hydrogen_bonds_accepted": 0, "angle_from_the_leaving_atom": 152}], "other_changing_bonds": [{"atoms": "O1–H15", "length_ang": 1.178, "bond_order": 0.45}, {"atoms": "O1–H33", "length_ang": 1.495, "bond_order": 0.2}, {"atoms": "Si10–H15", "length_ang": 1.9, "bond_order": 0.46}, {"atoms": "O13–H33", "length_ang": 1.039, "bond_order": 0.62}]}, {"point": "the products' complex", "molecules": "Si₉H₁₅OF + 3 H₂O", "free_energy_at_25_C_kJ_per_mol": {"ωB97M-V": -83.6, "PBE0-D3(BJ)": -60.3, "r²SCAN-D4": -74.6, "LC-ωPBE-D3(BJ)": -69.3, "ωB97M-V in C-PCM": -82.2}, "energy_without_thermal_terms_by_ωB97M-V_kJ_per_mol": -134.3, "centre": "Si2", "centre's_charge": 1.15, "centre's_neighbours": [{"atoms": "Si2–Si10", "group": "SiH₃(Si), which leaves", "length_ang": 4.328, "bond_order": 0, "charge": 0.41}, {"atoms": "Si2–O1", "group": "OH", "length_ang": 1.635, "bond_order": 0.81, "charge": -0.88, "hydrogen_bonds_accepted": 1}, {"atoms": "Si2–Si3", "group": "SiH₂(Si)", "length_ang": 2.373, "bond_order": 0.92, "charge": 0.15}, {"atoms": "Si2–Si6", "group": "SiH(Si)(Si)", "length_ang": 2.354, "bond_order": 0.93, "charge": -0.03}, {"atoms": "Si2–F11", "group": "F", "length_ang": 1.642, "bond_order": 0.6, "charge": -0.59, "hydrogen_bonds_accepted": 0}]}], "barrier": {"at_25_C_kJ_per_mol": {"ωB97M-V": 72.8, "PBE0-D3(BJ)": 78.4, "r²SCAN-D4": 74.2, "LC-ωPBE-D3(BJ)": 93.8, "ωB97M-V in C-PCM": 85.7}, "range_over_the_methods_kJ_per_mol": 21.0, "that_range_as_percent_of_ωB97M-V's_barrier": 29, "by_ωB97M-V_it_runs": "from the separate reactants to saddle 2", "its_parts_by_ωB97M-V_kJ_per_mol": {"energy_in_a_vacuum": 53.7, "the_continuum": -34.5, "zero_point_energy": 4.2, "thermal_enthalpy": 1.7, "minus_T_times_entropy": 47.7}, "the_same_rise_by_the_structures'_B3LYP-D4_kJ_per_mol": 88.1}, "rates": [{"celsius": 25, "barrier_by_ωB97M-V_kJ_per_mol": 72.8, "log10_of_the_rate_per_second_with_1_mol_per_L_of_etchant": {"ωB97M-V": 0.0, "PBE0-D3(BJ)": -0.9, "r²SCAN-D4": -0.2, "LC-ωPBE-D3(BJ)": -3.6, "ωB97M-V in C-PCM": -2.2}, "log10_of_the_dilute_rate_constant_from_the_separate_reactants_by_ωB97M-V_L_per_mol_s": 0.0}, {"celsius": 80, "barrier_by_ωB97M-V_kJ_per_mol": 82.7, "log10_of_the_rate_per_second_with_1_mol_per_L_of_etchant": {"ωB97M-V": 0.6, "PBE0-D3(BJ)": -0.2, "r²SCAN-D4": 0.4, "LC-ωPBE-D3(BJ)": -2.5, "ωB97M-V in C-PCM": -1.3}}], "net_reaction": {"about": "That bond's reaction with the neutral reagent, between separate molecules in the continuum with no explicit water, each at 1 mol/L but for water, which is pure. Against eight measured equilibria, ωB97M-V's net reactions are 28 kJ/mol (109%) too favourable for the four in which HF replaces a borate's OH, and 6 (47%) off on average for the rest. Against the NBS tables (Wagman et al., J. Phys. Chem. Ref. Data 11, Suppl. 2, 1982), ωB97M-V in SMD hydrates a lone HF 14 kJ/mol (43%) too weakly, and a water 4 kJ/mol (16%) too strongly, which by itself makes the side with HF too high.", "smiles": "F + O[Si]12[SiH2][SiH]3[SiH2][SiH]([SiH2][SiH]1[SiH2]3)[SiH2]2 >> O[Si]1(F)[SiH2][SiH]2[SiH2][SiH]([SiH3])[SiH2][SiH]1[SiH2]2", "free_energy_at_25_C_kJ_per_mol": {"ωB97M-V": -105.1, "PBE0-D3(BJ)": -81.9, "r²SCAN-D4": -100.0, "LC-ωPBE-D3(BJ)": -91.3, "CCSD(T)": -94.1, "ωB97M-V in C-PCM": -105.2}, "energy_without_thermal_terms_by_ωB97M-V_kJ_per_mol": -137.9}, "other_saddles_or_held_points": {"about": "These are the structures' own B3LYP-D4 energies, with no thermal terms, above the reactants' complex. None is on the paths above.", "list": [{"between": ["the reactants' complex", "an adduct"], "is_a_saddle": true, "energy_kJ_per_mol": 63.4, "changing_bonds_ang": ["O–H 1.22", "Si–F 1.92", "O–H 1.20", "O–H 1.61"]}, {"between": ["intermediate 2", "an adduct"], "is_a_saddle": true, "energy_kJ_per_mol": 87.1, "changing_bonds_ang": ["O–H 1.51", "Si–Si 3.49", "O–H 1.03"]}, {"between": ["the products' complex", "an adduct"], "is_a_saddle": true, "energy_kJ_per_mol": 91.8, "changing_bonds_ang": ["O–H 1.49", "Si–Si 3.51", "Si–H 2.92", "O–H 1.04"]}]}, "starts_in_the_search": 9076, "series": ["A bond under the dimer of a nine-atom cage cut from Si(100) and capped with H, in which what changes is the centre's groups", "Si–Si bonds of a centre with OH in cages cut from silicon, in which what changes is the site", "Si(OH)–Si under the dimer of a nine-atom cage cut from Si(100) and capped with H with each etchant"], "structures_ang": {"the separate cluster": ["O 1.632 2.404 2.066", "Si 0.720 1.364 1.121", "Si -0.657 0.031 2.483", "Si -0.992 -1.826 1.080", "Si -2.160 -1.159 -0.849", "Si -1.082 0.624 -1.941", "Si 1.153 0.042 -2.372", "Si 1.981 -0.185 -0.182", "Si 1.240 -2.302 0.526", "Si -0.736 2.389 -0.426", "H 2.243 3.008 1.614", "H 0.052 -0.396 3.721", "H -1.915 0.724 2.873", "H -1.702 -2.949 1.753", "H -3.542 -0.747 -0.473", "H -2.273 -2.315 -1.782", "H -1.847 1.025 -3.154", "H 1.828 1.151 -3.103", "H 1.306 -1.205 -3.169", "H 3.453 0.009 -0.069", "H 1.387 -3.340 -0.531", "H 1.971 -2.763 1.740", "H -0.075 3.524 -1.130", "H -1.987 2.892 0.205"], "the reactants' complex": ["O 1.997 -0.143 -1.161", "Si 0.382 0.251 -0.987", "Si -0.946 -0.766 -2.639", "Si -3.035 -0.799 -1.561", "Si -2.407 -1.802 0.468", "Si -0.584 -0.449 1.081", "Si -1.554 1.491 1.991", "Si -2.152 2.643 0.033", "Si -3.759 1.403 -1.156", "Si -0.097 2.556 -1.104", "F 3.888 -0.254 2.592", "O 2.616 -2.714 -0.460", "O 3.620 1.294 0.370", "O 3.008 -2.441 2.151", "H 2.634 0.396 -0.604", "H -0.502 -2.162 -2.912", "H -0.941 -0.011 -3.922", "H -4.074 -1.554 -2.316", "H -1.989 -3.211 0.223", "H -3.487 -1.808 1.492", "H 0.379 -1.122 1.995", "H -0.561 2.294 2.758", "H -2.703 1.191 2.887", "H -2.642 4.029 0.272", "H -5.030 1.366 -0.379", "H -4.044 2.078 -2.454", "H -0.159 3.065 -2.501", "H 0.919 3.354 -0.359", "H 2.126 -2.521 2.549", "H 2.868 -2.563 1.164", "H 2.437 -1.801 -0.793", "H 3.716 0.799 1.213", "H 3.177 2.123 0.609", "H 3.401 -3.016 -0.942", "H 3.497 -1.194 2.402"], "saddle 1": ["O 2.408 -0.092 1.042", "Si 0.702 -0.143 0.971", "Si -0.705 -0.585 2.811", "Si -2.835 -0.432 1.816", "Si -2.500 -1.508 -0.244", "Si -0.558 -0.439 -1.030", "Si -1.296 1.633 -1.850", "Si -1.561 2.815 0.160", "Si -3.303 1.832 1.390", "Si 0.518 2.278 1.118", "F 0.968 -2.117 0.840", "O 2.439 -3.127 -0.926", "O 3.449 0.759 -1.331", "O 2.988 -1.467 -2.596", "H 2.814 -0.972 1.108", "H -0.574 0.427 3.898", "H -0.541 -1.928 3.438", "H -3.926 -1.034 2.638", "H -3.669 -1.374 -1.160", "H -2.266 -2.964 -0.029", "H 0.123 -1.263 -2.069", "H -2.530 1.521 -2.678", "H -0.257 2.301 -2.688", "H -1.840 4.268 -0.039", "H -4.595 1.952 0.653", "H -3.474 2.552 2.685", "H 1.535 3.007 0.290", "H 0.638 2.864 2.490", "H 3.152 -0.573 -2.138", "H 1.817 -2.737 -0.220", "H 1.967 -3.866 -1.344", "H 3.101 0.553 -0.428", "H 2.907 1.499 -1.650", "H 2.216 -1.337 -3.173", "H 2.689 -2.301 -1.757"], "intermediate 1": ["O 0.303 -2.445 -1.072", "Si -0.557 -1.082 -0.426", "Si -2.857 -0.947 0.112", "Si -3.003 1.237 0.997", "Si -1.562 2.447 -0.407", "Si 0.376 1.113 -0.374", "Si 1.427 1.589 1.667", "Si 0.077 0.353 3.132", "Si -2.083 1.273 3.159", "Si 0.047 -1.661 1.922", "F -0.974 -0.748 -2.176", "O 0.774 -0.339 -4.132", "O 2.221 -1.853 -2.674", "O 3.829 -0.499 -1.160", "H 0.673 -3.036 -0.399", "H -3.800 -1.059 -1.040", "H -3.297 -1.940 1.133", "H -4.396 1.772 1.028", "H -2.132 2.521 -1.783", "H -1.345 3.846 0.060", "H 1.238 1.415 -1.554", "H 2.821 1.057 1.704", "H 1.501 3.050 1.954", "H 0.619 0.285 4.521", "H -2.058 2.672 3.675", "H -2.949 0.486 4.084", "H -0.824 -2.659 2.625", "H 1.436 -2.221 2.063", "H 0.038 -0.377 -3.474", "H 1.055 0.590 -4.151", "H 1.755 -1.209 -3.329", "H 2.865 -1.307 -2.099", "H 1.468 -2.155 -2.045", "H 3.735 0.456 -1.312", "H 3.582 -0.624 -0.228"], "saddle 2": ["O 0.071 2.379 0.528", "Si 0.639 1.255 -0.585", "Si -0.167 1.265 -2.802", "Si -0.221 -1.035 -3.317", "Si 1.511 -1.912 -1.988", "Si 1.015 -0.971 0.110", "Si -0.857 -2.093 0.965", "Si -2.695 -1.530 -0.374", "Si -2.199 -2.076 -2.601", "Si -2.776 0.811 -0.107", "F 2.200 1.827 -0.695", "O 3.631 1.933 1.824", "O 1.308 2.356 2.830", "O 0.506 0.271 4.095", "H -0.908 2.233 0.595", "H 0.857 1.920 -3.671", "H -1.456 1.970 -3.006", "H 0.006 -1.257 -4.775", "H 2.847 -1.465 -2.473", "H 1.500 -3.401 -1.971", "H 2.183 -1.002 1.038", "H -1.097 -1.604 2.359", "H -0.531 -3.545 1.082", "H -3.849 -2.401 0.028", "H -2.032 -3.544 -2.814", "H -3.322 -1.643 -3.483", "H -3.835 1.177 -1.131", "H -3.635 0.842 1.147", "H -0.030 0.488 4.876", "H 2.269 2.173 2.513", "H 3.993 1.062 2.057", "H 0.976 1.528 3.339", "H 0.761 2.421 1.979", "H 3.404 1.866 0.878", "H -0.064 -0.297 3.548"], "intermediate 2": ["O 0.423 2.248 0.211", "Si 1.192 1.385 -0.981", "Si 0.008 1.351 -3.037", "Si -0.292 -0.945 -3.457", "Si 1.646 -1.893 -2.516", "Si 1.695 -0.850 -0.411", "Si -0.056 -1.766 0.865", "Si -2.165 -1.206 -0.017", "Si -2.140 -1.804 -2.291", "Si -2.554 1.114 0.280", "F 2.598 2.199 -1.186", "O 2.903 0.418 3.188", "O 0.913 1.992 2.749", "O -1.231 0.956 3.706", "H -0.595 2.075 0.212", "H 0.891 1.941 -4.084", "H -1.256 2.130 -2.990", "H -0.408 -1.216 -4.918", "H 2.857 -1.559 -3.316", "H 1.554 -3.375 -2.407", "H 3.009 -0.958 0.290", "H 0.077 -1.272 2.266", "H 0.167 -3.241 0.913", "H -3.121 -2.177 0.613", "H -2.115 -3.286 -2.469", "H -3.385 -1.318 -2.957", "H -3.882 1.223 -0.443", "H -3.106 0.998 1.701", "H -1.097 0.003 3.840", "H 1.703 1.358 2.894", "H 3.702 0.918 3.425", "H 0.064 1.559 3.134", "H 0.768 2.104 1.749", "H 3.163 -0.119 2.421", "H -1.929 1.012 3.022"], "saddle 3": ["O -0.206 -1.890 -1.201", "Si -1.360 -0.741 -1.405", "Si -3.155 -0.974 0.136", "Si -3.146 1.053 1.331", "Si -2.415 2.596 -0.287", "Si -0.565 1.478 -1.208", "Si 1.141 1.522 0.412", "Si 0.562 0.266 2.319", "Si -1.544 1.015 3.047", "Si 0.541 -2.036 1.761", "F -1.952 -0.948 -2.922", "O 2.455 0.446 -3.461", "O 2.142 -1.762 -2.141", "O 3.710 -1.690 -0.081", "H 0.023 -2.102 -0.065", "H -4.429 -1.103 -0.627", "H -3.006 -2.170 1.007", "H -4.495 1.381 1.875", "H -3.468 2.835 -1.314", "H -2.048 3.909 0.310", "H -0.113 2.052 -2.507", "H 2.396 0.992 -0.195", "H 1.403 2.950 0.758", "H 1.521 0.682 3.393", "H -1.455 2.398 3.604", "H -2.038 0.140 4.149", "H -0.123 -2.660 2.964", "H 1.995 -2.372 2.044", "H 1.631 0.738 -3.885", "H 2.688 1.167 -2.854", "H 2.249 -0.887 -2.653", "H 2.762 -1.725 -1.330", "H 1.168 -1.808 -1.784", "H 3.927 -0.763 0.112", "H 3.202 -1.988 0.698"], "the products' complex": ["O -0.976 1.524 -0.073", "Si -1.842 0.336 0.642", "Si -2.299 -1.540 -0.737", "Si -1.166 -3.296 0.349", "Si -1.302 -2.698 2.622", "Si -0.714 -0.422 2.563", "Si 1.589 -0.283 2.141", "Si 2.168 -1.287 0.096", "Si 1.113 -3.366 -0.211", "Si 1.739 0.068 -1.774", "F -3.292 0.960 1.093", "O 0.815 3.491 0.615", "O -1.306 2.505 -2.470", "O 0.700 4.294 -2.020", "H 2.641 -0.372 -2.873", "H -3.763 -1.812 -0.699", "H -1.884 -1.347 -2.150", "H -1.794 -4.617 0.064", "H -2.688 -2.870 3.137", "H -0.379 -3.497 3.471", "H -1.096 0.335 3.787", "H 2.324 -0.983 3.232", "H 2.032 1.138 2.133", "H 3.643 -1.520 0.123", "H 1.773 -4.390 0.647", "H 1.280 -3.788 -1.630", "H 2.009 1.500 -1.491", "H 0.342 -0.084 -2.242", "H 1.656 3.083 0.873", "H 0.197 2.734 0.490", "H -0.584 3.184 -2.422", "H -1.027 1.881 -3.158", "H -1.151 1.833 -1.019", "H 0.429 5.224 -2.049", "H 0.814 4.085 -1.059"]}, "run_times": ["search by a learned potential (OrbMol-v2) plus a model of solvation (35 atoms): 1,011 s on 32 vCPUs (AMD EPYC).", "convergence of saddles, with the descents to their ends, by B3LYP-D4 in C-PCM water, in PySCF, 6 runs (35 atoms): 1,360 to 2,229 s each on 16 vCPUs (AMD EPYC, Intel Xeon).", "relaxation of the lowest candidates by B3LYP-D4 in C-PCM water, in PySCF, 7 runs (24 to 35 atoms): 59 to 1,238 s each on 16 vCPUs (AMD EPYC, Intel Xeon).", "vibrations by B3LYP-D4 in C-PCM water, in PySCF, 16 runs (24 to 35 atoms): 649 to 1,284 s each on 32 vCPUs (AMD EPYC, Intel Xeon).", "def2-TZVPD single points in PySCF, in four functionals in SMD water, and in ωB97M-V also in C-PCM and a vacuum, 11 runs (26 to 35 atoms): 496 to 1,624 s each on 8 vCPUs (AMD EPYC, Intel Xeon).", "search by a learned potential (OrbMol-v2) plus a model of solvation, 3 runs (11 to 26 atoms): 40 to 572 s each on 16 vCPUs (AMD EPYC).", "relaxation of the lowest candidates by B3LYP-D4 in C-PCM water, in PySCF, 2 runs (2 to 11 atoms): 12 to 117 s each on 4 vCPUs (AMD EPYC).", "vibrations by B3LYP-D4 in C-PCM water, in PySCF, 2 runs (2 to 11 atoms): 7 to 113 s each on 4 vCPUs (AMD EPYC).", "search by a learned potential (OrbMol-v2) plus a model of solvation (2 atoms): 11 s on 4 vCPUs (AMD EPYC).", "def2-TZVPD single points in PySCF, in four functionals in SMD water, and in ωB97M-V also in C-PCM and a vacuum, 3 runs (2 to 24 atoms): 11 to 795 s each on 4 vCPUs (AMD EPYC)."]}